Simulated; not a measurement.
{"step": "MoOCl4* → MoOCl3* + Cl*", "covered_by": "Al*, 16 in the cell, or 14.3 a nm²", "face": "Mo(110)", "about": "Part of a network of reactions for the thermal atomic layer deposition of Mo on itself. The slab was cut from the crystal at rev-vdW-DF2's lattice (a = 3.149 Å), and is 6.7 Å thick, with its lowest 50% of atoms held. In rev-vdW-DF2's tests of this slab with Cl, CO and an adatom, a finer k-mesh than the energies' moved an energy of adsorption by up to 0.03 eV (1.5%), a wider cell (where the site was the same) by 0.02 eV (0.8%), and more held layers by 0.02 eV (0.9%), where the percentages are of those energies' mean size. ", "method": "Plane-wave PAW DFT in our DFT code. rev-vdW-DF2 made the structures and vibrations, from starts that learned potentials proposed, and r²SCAN+rVV10, optB88-vdW and RPBE are single points on those structures. optB88-vdW is close kin to rev-vdW-DF2, so their agreement shows little. RPBE has no dispersion, so it binds large fragments too weakly, to the slab and to each other. A star marks what is adsorbed. Energies are electronic, with no zero-point energy unless they say so. PET-MAD ran with D3 dispersion. The slab is Mo64, with its lowest 32 atoms held, in a cell of 1.12 nm² by 27.5 Å, with a dipole correction. Its k-mesh is 2×2 shifted for structures and 3×3 for energies, which are extrapolated from a Gaussian smearing of 0.2 eV. Each energy had a search for lower electronic states. rev-vdW-DF2's also tested for a magnet, and the other methods have spin only where it found one. In a bond or a structure the slab's atoms are marked (s) and the layer's (l), and z is from the slab's highest atom under the layer alone. Atoms count as bonded within 1.22 times the sum of their covalent radii plus 0.1 Å, and hollows of different stacking aren't told apart. Wavenumbers are with the slab held still, so by the reduced mass the stretch of a bond to one of its atoms is too low, by up to about half where that atom is much the lighter. The layer is held still too, so the stretch of a heavy atom's bond to one of its light atoms can be several times too low. The layer serves as the surface. Its atoms stay near their places in the lowest arrangement found in which all touch the slab, and none of the slab's moves by over about 1.8 Å. Each energy is taken against that layer alone. Whatever the equation names is added to the whole layer. Whether such a layer would form, or last at a process's temperature, isn't tested here. Each reactant and product is at its lowest found, in a cell of its own with the whole layer.", "the_layer_alone_in_rev-vdW-DF2": {"copies_by_their_bonds": {"Al to 3 Mo": 16}, "contacts_of_bonding_length_between_copies": {"Al–Al": 48}}, "search": "The learned potential PET-MAD began 18 scans and 40 guesses with the bonds half made, and refined the lowest. DFT tried 3 of its lowest paths, and a lower one may exist. Moves between sites are taken to be faster than the step.", "known_errors": ["Against 15 barriers of small molecules on Ru, Rh, Ir and NiAl, derived from measurements (three are those of functionals that match molecular beams, one of them RPBE), the mean absolute error was 0.41 eV (46% of the mean size) in rev-vdW-DF2, 0.50 (55%) in r²SCAN+rVV10, 0.35 (39%) in optB88-vdW and 0.16 (18%) in RPBE. On average rev-vdW-DF2 put the 7 from the gas 0.56 eV (77%) too low, the 5 splittings on the surface 0.29 eV (31%) too low and the 3 recombinations 0.28 eV (22%) too high. In rev-vdW-DF2, 29 differences between them of over 0.2 eV (0.87 on average) were 58% off, and 86% had the right sign. So rev-vdW-DF2 missed our pass mark (0.2 eV and 25%, with differences under 50% off and 85% right in sign). RPBE met it. Trends between faces are barely tested. No measured case had a halogen, a precursor or a large ligand, or was on Mo or a silicide.", "In all 26 whole reactions that were checked against tabulated enthalpies (of metal halides, carbonyls and RuO₄), all four methods put the way from the gaseous precursor to the film too far uphill, by a mean 1.6 to 1.9 eV a molecule (47% to 57% of the mean size). Their spread doesn't show this error, and how it's shared among the steps is unknown.", "That check is of clean faces. Among spectators only two values were checked, water's binding among O on Ru and CO's barrier to burning among O on Rh (with 0.44 of a layer, against the measured 0.5), and the mean absolute error was 0.18 eV (20% of the mean size) in rev-vdW-DF2, 0.33 (37%) in r²SCAN+rVV10, 0.18 (21%) in optB88-vdW and 0.27 (30%) in RPBE. These are too few for a pass.", "A lower arrangement may exist. A fragment that is no step's reactant has seldom had such a start.", "Of 161 random states and tops on covered faces, a search twice as long from another seed found one lower by over 0.1 eV for 29 (18%), by 1.12 eV at most, and only a higher one for 25. It found one for 1 of the 2 that had none.", "In 14 random cases with no spin in the narrower cells, VASP's r²SCAN+rVV10 gave the saddles' heights over their two ends within 0.008 eV of this program's on average (1.0% of their mean size), and 0.04 eV at worst."], "outcome": "The top is a saddle that was converged on DFT's forces, with a negative curvature along its mode. DFT relaxations from its two sides gave the structures before and after it. Those could stop at 0.05 eV/Å, so either may be a shelf and no true minimum.", "top_above_the_reactants_eV": {"covered": {"rev-vdW-DF2": 0.16, "r²SCAN+rVV10": 0.4, "optB88-vdW": 0.21, "RPBE": 0.25, "range": "0.24 eV, 94% of their mean size (0.24 eV without RPBE)"}, "clean": {"rev-vdW-DF2": 0.0, "r²SCAN+rVV10": 0.0, "optB88-vdW": 0.0, "RPBE": 0.0}}, "top_above_the_free_molecule_eV": {"covered": {"rev-vdW-DF2": -3.99, "r²SCAN+rVV10": -4.62, "optB88-vdW": -4.08, "RPBE": -2.29, "range": "2.33 eV, 62% of their mean size (0.63 eV without RPBE)", "signs": "agree"}, "clean": {"rev-vdW-DF2": -6.07, "r²SCAN+rVV10": -6.8, "optB88-vdW": -5.98, "RPBE": -3.89}}, "rise_of_the_top_from_the_clean_face_eV": {"rev-vdW-DF2": 2.08, "r²SCAN+rVV10": 2.17, "optB88-vdW": 1.9, "RPBE": 1.6, "range": "0.57 eV, 29% of their mean size (0.27 eV without RPBE)", "signs": "agree"}, "rates": {"about": "By transition-state theory, at kT/h over the highest in free energy of the top and the two sides, with no tunnelling, diffusion or count of equivalent paths. Where two fragments meet, a constant is per site, and is to be multiplied by both coverages. The adsorbate's atoms vibrate harmonically on a rigid slab, with imaginary modes and those under 50 cm⁻¹ raised to that, which understates the entropy of what is loosely bound. They leave out the layer's own vibrations and the entropy of its arrangements. The products apart have no energy here, so no rise to them is counted.", "°C": [200, 300, 400], "forward": {"rev-vdW-DF2_zero_point_change_to_the_top_eV": 0.0, "rev-vdW-DF2_prefactor_over_the_top_at_300_°C_per_s": "1.8e+12", "log10_rate_constant_per_s": {"rev-vdW-DF2": [10.5, 10.8, 11.0], "r²SCAN+rVV10": [8.0, 8.8, 9.3], "optB88-vdW": [10.0, 10.4, 10.7], "RPBE": [9.6, 10.1, 10.4], "range": [2.5, 2.0, 1.7], "range_without_RPBE": [2.5, 2.0, 1.7]}}, "from_the_gas": {"about": "Of an ideal gas that is trapped at every collision, and then either leaves or takes this step, on 15 sites a nm².", "collisions_per_site_and_s_at_10_Pa": [5100.0, 4600.0, 4300.0], "log10_chance_per_collision": {"rev-vdW-DF2": [0.0, 0.0, 0.0], "r²SCAN+rVV10": [0.0, 0.0, 0.0], "optB88-vdW": [0.0, 0.0, 0.0], "RPBE": [0.0, 0.0, 0.0], "range": [0.0, 0.0, 0.0], "range_without_RPBE": [0.0, 0.0, 0.0]}}}, "in_rev-vdW-DF2": {"apart": {"MoOCl4*": "Mo to 1 Al; Cl to 1 Al (×3); O to 2 Al", "MoOCl3*": "Mo to 4 Al; Cl to 1 Al (×2); O to 1 Al"}, "along_the_path": {"before": {"eV_against_the_top_on_the_structures_mesh": -0.01, "parting_Mo1–Cl4_Å": 2.59, "bonded": "Mo to 2 Al; Cl to 1 Al (×2); Cl to 2 Al; O to 2 Al"}, "top": {"eV_against_the_top_on_the_structures_mesh": 0.0, "parting_Mo1–Cl4_Å": 2.65, "bonded": "Mo to 2 Al; Cl to 1 Al (×3); O to 2 Al"}, "after": {"eV_against_the_top_on_the_structures_mesh": -0.58, "parting_Mo1–Cl4_Å": 4.83, "bonded": "Mo to 4 Al; Cl to 1 Al (×2); Cl to 2 Al; O to 1 Al"}}, "at_the_top": {"bonds_to_the_slab_Å": {"Mo1–Al(l)": [2.62, 2.68], "Cl2–Al(l)": [2.32], "Cl3–Al(l)": [2.42], "Cl4–Al(l)": [2.3], "O6–Al(l)": [1.81, 2.22]}, "own_bonds_Å": {"Mo1–Cl2": 2.48, "Mo1–Cl3": 2.54, "Mo1–Cl4": 2.65, "Mo1–Cl5": 2.32, "Mo1–O6": 1.88}, "bader_charge_e": -3.24, "bader_charges_e": {"Mo1": 0.83, "Cl2": -0.72, "Cl3": -0.72, "Cl4": -0.74, "Cl5": -0.5, "O6": -1.38}, "work_function_eV": {"the_layer_alone": 4.59, "with_it": 5.31}, "moment_of_the_cell_μB": 0.6, "wavenumbers_cm-1": "51i 48 67 79 103 121 127 143 157 174 219 230 238 245 249 355 402 622", "structure_Å": "Mo1 0.00 0.00 4.42; Cl2 2.22 -1.10 4.46; Cl3 -1.86 1.73 4.41; Cl4 -2.22 -1.45 4.40; Cl5 -0.26 -0.51 6.66; O6 0.89 1.45 3.62; Al(l) -0.85 1.33 2.25; Al(l) -0.15 -1.28 2.14; Al(l) 2.62 -1.22 2.18; Al(l) -2.86 -1.30 2.19; Al(l) 1.98 1.53 2.17"}}, "notes": ["On the clean face, the saddle's mode hardly changes the reacting Mo–Cl distance, so it's mainly another motion, such as a turn, a slide or an approach to the slab."], "doubts": ["Some of these results are doubtful; see the notes after them."], "notes_on_the_results": {"doubts": ["On PET-MAD 27 of 112 starts of MoOCl4* broke up, so it may split as it lands. Its state is only the lowest that stayed whole.", "In rev-vdW-DF2 2 of 4 starts of MoOCl4* on the clean face didn't stay as they were. The lowest of those became MoOCl2* + 2 Cl*, 1.17 eV below the given state, which may be short-lived.", "On PET-MAD 63 of 64 starts of MoOCl4* on the clean face broke up, so it may split as it lands. Its state is only the lowest that stayed whole.", "On PET-MAD 49 of 112 starts of MoOCl3* broke up, so it may split as it lands. Its state is only the lowest that stayed whole.", "In rev-vdW-DF2 1 of 5 starts of MoOCl3* on the clean face didn't stay as they were. The lowest of those became MoOCl2* + Cl*, 0.23 eV below the given state, which may be short-lived.", "On PET-MAD 60 of 64 starts of MoOCl3* on the clean face broke up, so it may split as it lands. Its state is only the lowest that stayed whole."]}, "run_times": ["a search for a fragment's layers with the learned potential PET-MAD (82 atoms): 610 s on 16 vCPUs (AMD EPYC).", "anneals by molecular dynamics, and relaxations with a learned potential, and not DFT (80 atoms): 119 s on one shared H100.", "relaxations with a learned potential, and not DFT (80 atoms): 1 s on one shared H100.", "rev-vdW-DF2 relaxation of a slab in our DFT code, 3 runs (80 atoms): 33 to 199 s each on 16 vCPUs (AMD EPYC, Intel Xeon).", "rev-vdW-DF2 single point on a slab in our DFT code, with a search for lower electronic states, 4 runs (80 to 86 atoms): 63 to 739 s each on 16 vCPUs (AMD EPYC, Intel Xeon).", "a search for a fragment's poses with the learned potential PET-MAD (86 atoms): 2,286 s on 16 vCPUs (Intel Xeon).", "a search for a step's saddles with the learned potential PET-MAD (86 atoms): 768 s on 16 vCPUs (Intel Xeon).", "rev-vdW-DF2 search for a saddle and its ends in our DFT code, with the learned potential PET-MAD choosing the steps (86 atoms): 1,654 s on 16 vCPUs (AMD EPYC).", "r²SCAN+rVV10 single point on a slab in our DFT code, with a search for lower electronic states, 2 runs (80 to 86 atoms): 371 to 696 s each on 16 vCPUs (AMD EPYC, Intel Xeon).", "optB88-vdW single point on a slab in our DFT code, with a search for lower electronic states, 2 runs (80 to 86 atoms): 86 to 553 s each on 16 vCPUs (AMD EPYC, Intel Xeon).", "RPBE single point on a slab in our DFT code, with a search for lower electronic states, 2 runs (80 to 86 atoms): 42 to 307 s each on 16 vCPUs (AMD EPYC).", "rev-vdW-DF2 force constants of an adsorbate by finite differences in our DFT code (86 atoms): 771 s on 16 vCPUs (Intel Xeon)."]}